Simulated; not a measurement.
{"formula": "C6H16Cl2N2O3", "space_group": "P2_1", "property": "electric field gradients and quadrupole couplings", "method": {"name": "r²SCAN+rVV10", "program": "dft", "known_error": "In our tests on 74 crystals, 83 quadrupole couplings of various elements lay typically 10% from the measured ones, and within 25% four times in five, though small ones can be far off."}, "notes": ["The gradients are for atoms at rest. Vzz is the tensor's principal value of largest size. A coupling is the size of eQVzz/h, for the isotope's tabulated quadrupole moment Q (Stone, IAEA, INDC(NDS)-0833, 2021). A site's number counts its element's sites in the structure's order.", "Our tests had no ²H, and no ¹⁴N in a molecule. Where water or a CH₃, NH₃ or NH₄ group turns, a measured coupling is an average, and can be far smaller.", "The remaining notes are on the crystal's structure and ground state.", "In a crystal of molecules, the gap in r²SCAN+rVV10 was typically 35 to 45% narrower than by G₀W₀ in our tests."], "caution": "Some of these results are doubtful; see the notes after them.", "values": {"sites": {"C1": {"Vzz_1e21_V_per_m2": -0.86, "asymmetry": 0.68}, "C2": {"Vzz_1e21_V_per_m2": 1.39, "asymmetry": 0.58}, "C3": {"Vzz_1e21_V_per_m2": 3.65, "asymmetry": 0.08}, "C4": {"Vzz_1e21_V_per_m2": 3.35, "asymmetry": 0.27}, "C5": {"Vzz_1e21_V_per_m2": 3.36, "asymmetry": 0.38}, "C6": {"Vzz_1e21_V_per_m2": 3.78, "asymmetry": 0.82}, "H1": {"Vzz_1e21_V_per_m2": 2.65, "asymmetry": 0.04, "isotope": "2H", "quadrupole_coupling_size_MHz": 0.183, "highest_NQR_line_MHz": 0.139}, "H2": {"Vzz_1e21_V_per_m2": 2.69, "asymmetry": 0.04, "isotope": "2H", "quadrupole_coupling_size_MHz": 0.186, "highest_NQR_line_MHz": 0.141}, "H3": {"Vzz_1e21_V_per_m2": 2.65, "asymmetry": 0.04, "isotope": "2H", "quadrupole_coupling_size_MHz": 0.183, "highest_NQR_line_MHz": 0.14}, "H4": {"Vzz_1e21_V_per_m2": 2.62, "asymmetry": 0.04, "isotope": "2H", "quadrupole_coupling_size_MHz": 0.181, "highest_NQR_line_MHz": 0.138}, "H5": {"Vzz_1e21_V_per_m2": 2.68, "asymmetry": 0.08, "isotope": "2H", "quadrupole_coupling_size_MHz": 0.185, "highest_NQR_line_MHz": 0.142}, "H6": {"Vzz_1e21_V_per_m2": 2.76, "asymmetry": 0.08, "isotope": "2H", "quadrupole_coupling_size_MHz": 0.191, "highest_NQR_line_MHz": 0.147}, "H7": {"Vzz_1e21_V_per_m2": 2.81, "asymmetry": 0.12, "isotope": "2H", "quadrupole_coupling_size_MHz": 0.194, "highest_NQR_line_MHz": 0.151}, "H8": {"Vzz_1e21_V_per_m2": 2.45, "asymmetry": 0.05, "isotope": "2H", "quadrupole_coupling_size_MHz": 0.17, "highest_NQR_line_MHz": 0.129}, "H9": {"Vzz_1e21_V_per_m2": 2.5, "asymmetry": 0.04, "isotope": "2H", "quadrupole_coupling_size_MHz": 0.172, "highest_NQR_line_MHz": 0.131}, "H10": {"Vzz_1e21_V_per_m2": 3.68, "asymmetry": 0.15, "isotope": "2H", "quadrupole_coupling_size_MHz": 0.254, "highest_NQR_line_MHz": 0.2}, "H11": {"Vzz_1e21_V_per_m2": 2.72, "asymmetry": 0.04, "isotope": "2H", "quadrupole_coupling_size_MHz": 0.188, "highest_NQR_line_MHz": 0.143}, "H12": {"Vzz_1e21_V_per_m2": 2.77, "asymmetry": 0.06, "isotope": "2H", "quadrupole_coupling_size_MHz": 0.191, "highest_NQR_line_MHz": 0.146}, "H13": {"Vzz_1e21_V_per_m2": 2.45, "asymmetry": 0.03, "isotope": "2H", "quadrupole_coupling_size_MHz": 0.169, "highest_NQR_line_MHz": 0.128}, "H14": {"Vzz_1e21_V_per_m2": 2.66, "asymmetry": 0.04, "isotope": "2H", "quadrupole_coupling_size_MHz": 0.184, "highest_NQR_line_MHz": 0.14}, "H15": {"Vzz_1e21_V_per_m2": 2.67, "asymmetry": 0.06, "isotope": "2H", "quadrupole_coupling_size_MHz": 0.184, "highest_NQR_line_MHz": 0.141}, "H16": {"Vzz_1e21_V_per_m2": 2.73, "asymmetry": 0.04, "isotope": "2H", "quadrupole_coupling_size_MHz": 0.188, "highest_NQR_line_MHz": 0.143}, "O1": {"Vzz_1e21_V_per_m2": 12.8, "asymmetry": 0.37, "isotope": "17O", "quadrupole_coupling_size_MHz": 7.91, "highest_NQR_line_MHz": 2.31}, "O2": {"Vzz_1e21_V_per_m2": -16.9, "asymmetry": 0.87, "isotope": "17O", "quadrupole_coupling_size_MHz": 10.5, "highest_NQR_line_MHz": 2.83}, "O3": {"Vzz_1e21_V_per_m2": -14.9, "asymmetry": 0.04, "isotope": "17O", "quadrupole_coupling_size_MHz": 9.24, "highest_NQR_line_MHz": 2.77}, "N1": {"Vzz_1e21_V_per_m2": 2.41, "asymmetry": 0.04, "isotope": "14N", "quadrupole_coupling_size_MHz": 1.19, "highest_NQR_line_MHz": 0.907}, "N2": {"Vzz_1e21_V_per_m2": 2.5, "asymmetry": 0.22, "isotope": "14N", "quadrupole_coupling_size_MHz": 1.23, "highest_NQR_line_MHz": 0.993}, "Cl1": {"Vzz_1e21_V_per_m2": 2.7, "asymmetry": 0.52, "Vzz_axis": "at 14° to the line to its nearest atom, an H", "isotope": "35Cl", "quadrupole_coupling_size_MHz": 5.34, "highest_NQR_line_MHz": 2.79}, "Cl2": {"Vzz_1e21_V_per_m2": 2.07, "asymmetry": 0.49, "Vzz_axis": "at 67° to the line to its nearest atom, an H", "isotope": "35Cl", "quadrupole_coupling_size_MHz": 4.09, "highest_NQR_line_MHz": 2.13}}}, "structure": {"cell": {"a": 8.579, "b": 7.054, "c": 9.656, "beta": 106.61}, "sites": [["C", "2a", 0.0141, 0, 0.3476], ["C", "2a", 0.0542, 0.5817, 0.804], ["C", "2a", 0.1574, 0.7075, 0.2993], ["C", "2a", 0.177, 0.8996, 0.3722], ["C", "2a", 0.2201, 0.676, 0.8236], ["C", "2a", 0.2597, 0.8148, 0.9481], ["H", "2a", 0.03, 0.1886, 0.1777], ["H", "2a", 0.0329, 0.1172, 0.4248], ["H", "2a", 0.0675, 0.474, 0.8884], ["H", "2a", 0.072, 0.4024, 0.6253], ["H", "2a", 0.0713, 0.6196, 0.335], ["H", "2a", 0.1137, 0.7221, 0.1822], ["H", "2a", 0.2075, 0.0643, 0.9946], ["H", "2a", 0.2194, 0.7525, 0.7249], ["H", "2a", 0.2592, 0.987, 0.3296], ["H", "2a", 0.2875, 0.9904, 0.5635], ["H", "2a", 0.3171, 0.5035, 0.2596], ["H", "2a", 0.3362, 0.5355, 0.4332], ["H", "2a", 0.3413, 0.4451, 0.7623], ["H", "2a", 0.3559, 0.4521, 0.9408], ["H", "2a", 0.4133, 0.6959, 0.3444], ["H", "2a", 0.4644, 0.601, 0.8691], ["O", "2a", 0.1653, 0.9666, 0.9178], ["O", "2a", 0.2499, 0.8664, 0.5224], ["O", "2a", 0.3647, 0.7884, 0.0612], ["N", "2a", 0.3155, 0.6059, 0.3358], ["N", "2a", 0.353, 0.5342, 0.851], ["Cl", "2a", 0.3211, 0.2792, 0.1154], ["Cl", "2a", 0.3418, 0.2958, 0.5779]], "relaxed_in": "r²SCAN+rVV10", "starting_structure": "a measured one from the Crystallography Open Database"}, "ground_state": {"method": "r²SCAN+rVV10", "program": "dft", "energy_above_hull_meV_per_atom": 122, "magnetic_order": "none"}, "notes_on_the_results": {"notes": ["By Löwdin's projections, Cl1's p orbital along the axis of Vzz holds 1.83 electrons, and the two across it 1.91 each on average; Cl2's p orbital along the axis of Vzz holds 1.86 electrons, and the two across it 1.90 each on average. These counts move charge from anions to cations, so they compare only between sites with like neighbours, and to about 0.03 electron. In our tests an imbalance of under 0.2 electron followed the gradient poorly.", "Where the asymmetry is near 1, Vzz's sign and axis say little."]}, "run_times": {"this_property": ["r²SCAN+rVV10 single point with electric field gradients (58 atoms, 72 k-points): 32 s on 16 vCPUs (AMD EPYC).", "r²SCAN+rVV10 single point (58 atoms, 72 k-points): 43 s on 16 vCPUs (AMD EPYC).", "Together these used 20 vCPU-minutes."]}}